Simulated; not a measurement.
{"formula": "BaBrF", "space_group": "P4/nmm", "property": "dielectric response", "method": {"name": "r²SCAN perturbation theory for the field, and r²SCAN+rVV10 finite displacements for the vibrations, at 0 K", "program": "dft", "known_error": "In our tests against measurements, in r²SCAN, electronic permittivities of main-group and closed-shell compounds were typically 4% too high (65 crystals), and static ones under 20 were 4% off (85, mostly measured at room temperature)."}, "notes": ["The indices and the reflectance, at normal incidence, hold well below the gap and above the vibrations, and the polarisability is by Clausius and Mossotti's relation. A single permittivity is a mean over directions, and the single index and the reflectance follow from the mean electronic permittivity. The principal indices are listed lowest first, and the birefringence is their spread.", "Tensors have x along a and y in the plane of a and b, and a Born tensor is that of the atom at its site's listed position, with a row for each direction of the field.", "The listed frequencies are harmonic, at Γ and transverse, with each degenerate set given once. Stability away from Γ wasn't calculated.", "The remaining notes are on the crystal's structure and ground state.", "The gap of a halide in r²SCAN+rVV10 is typically 25 to 35% too narrow, by our tests."], "structure": {"origin_choice": 2, "cell": {"a": 4.497, "c": 7.394}, "sites": [["Ba", "2c", 0.25, 0.25, 0.1913], ["Br", "2c", 0.25, 0.25, 0.6506], ["F", "2a", 0.75, 0.25, 0]], "relaxed_in": "r²SCAN+rVV10", "starting_structure": "a measured one from the Crystallography Open Database"}, "values": {"static_permittivity": 8.05, "electronic_permittivity": 3.1, "ionic_permittivity": 4.95, "refractive_index": 1.76, "principal_refractive_indices": [1.748, 1.768, 1.768], "birefringence": 0.02, "reflectance_below_the_gap": 0.076, "electronic_polarisability_Å3_per_formula_unit": 7.35, "static_permittivity_tensor": [[7.9, 0, 0], [0, 7.9, 0], [0, 0, 8.36]], "electronic_permittivity_tensor": [[3.13, 0, 0], [0, 3.13, 0], [0, 0, 3.05]], "born_charges_e": [{"site": "Ba", "mean": 2.7, "tensor": [[2.71, 0, 0], [0, 2.71, 0], [0, 0, 2.7]]}, {"site": "Br", "mean": -1.22, "tensor": [[-1.27, 0, 0], [0, -1.27, 0], [0, 0, -1.13]]}, {"site": "F", "mean": -1.48, "tensor": [[-1.44, 0, 0], [0, -1.44, 0], [0, 0, -1.57]]}], "infrared_active_frequencies_cm-1": [98, 99, 207, 271], "permittivity_that_each_adds": [1.35, 1.71, 1.47, 0.42], "other_optical_frequencies_cm-1": [77, 107, 113, 126, 216, 239], "highest_polar_longitudinal_frequency_cm-1": 328}, "measured": ["The measured refractive index is 1.724, for light polarised along c, on a powder (Swanson et al., NBS Monograph 25, Section 10, 1972).", "The measured refractive index is 1.738, for light polarised in the basal plane, on a powder (Swanson et al., NBS Monograph 25, Section 10, 1972).", "An index that is measured with visible or near-infrared light lies above its long-wavelength limit, and the more so the nearer the light is to the gap."], "ground_state": {"method": "r²SCAN+rVV10", "program": "dft", "energy_above_hull_meV_per_atom": 0, "magnetic_order": "none"}, "notes_on_the_results": {"notes": ["Of the 4.95 that the ions add to the mean permittivity, 1.71 comes from the vibration at 99 cm⁻¹ (kinetic energy 66% Br and 32% Ba), 1.47 from that at 207 cm⁻¹ (90% F and 10% Ba) and 1.35 from that at 98 cm⁻¹ (63% Br and 37% Ba). The polar vibrations' mean frequency, weighted by what each adds and taken over inverse squares, is 118 cm⁻¹.", "The lowest optical vibration's kinetic energy is 61% Ba and 38% Br, and the highest one's 92% F.", "The structure's symmetry forbids piezoelectricity."]}, "run_times": {"this_property": ["r²SCAN+rVV10 finite-difference Γ-point phonons with their ground state (6 atoms, 75 k-points): 12 s on 16 vCPUs (AMD EPYC).", "r²SCAN DFPT permittivity and Born charges with their ground state (6 atoms, 75 k-points, further k-points of its own for the field's response): 16 s on 4 vCPUs (AMD EPYC).", "Together these used 4.3 vCPU-minutes."]}}